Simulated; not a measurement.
{"formula": "Ba2ScSbO6", "space_group": "Fm-3m", "property": "elastic stiffness", "method": {"name": "r²SCAN, from the stresses under strains of about 1% with the atoms relaxed, at 0 K", "program": "dft", "known_error": "In our tests of r²SCAN on semiconductors and insulators without moments, the bulk modulus was typically 6% from the measured one (167 crystals), and the shear modulus 4%, mostly too high (57)."}, "notes": ["The constants are the independent ones, in Voigt's notation.", "The first three moduli are a polycrystal's, as Hill's means of Reuss's and Voigt's bounds, and they give the sound speeds and the Debye temperature. The hydrostatic bulk modulus is a single crystal's, in the limit of zero pressure. The minimum conductivity is Cahill's estimate of what vibrations alone would carry in the same solid fully disordered, at high temperature, and isn't the crystal's.", "An elastically stable crystal can still have unstable vibrations.", "The values leave out spin–orbit coupling.", "The remaining notes are on the crystal's structure and ground state.", "The gap in r²SCAN is typically 20 to 30% too narrow, by our tests."], "values": {"bulk_modulus_GPa": 154, "shear_modulus_GPa": 101, "young_modulus_GPa": 248, "poisson_ratio": 0.23, "elastically_stable": true, "elastic_constants_GPa": {"C11": 280, "C12": 90.5, "C44": 105}, "density_g_per_cm3": 6.42, "hydrostatic_bulk_modulus_GPa": 154, "bulk_modulus_bounds_GPa": [154, 154], "shear_modulus_bounds_GPa": [100, 101], "universal_anisotropy_index": 0.01, "bulk_over_shear_modulus": 1.53, "young_moduli_along_x_y_z_GPa": [236, 236, 236], "linear_compressibilities_along_x_y_z_per_TPa": [2.17, 2.17, 2.17], "longitudinal_sound_speed_km_per_s": 6.7, "transverse_sound_speed_km_per_s": 3.96, "mean_sound_speed_km_per_s": 4.38, "debye_temperature_K": 543, "minimum_lattice_thermal_conductivity_W_per_m_K": 1.4}, "measured": ["Measured on Ba2ScSbO6 (tetragonal): density 6.54 g/cm³."], "structure": {"cell": {"a": 8.222}, "sites": [["Ba", "8c", 0.25, 0.25, 0.25], ["Sc", "4a", 0, 0, 0], ["Sb", "4b", 0.5, 0.5, 0.5], ["O", "24e", 0.257, 0, 0]], "relaxed_in": "r²SCAN", "starting_structure": "a calculated one from the Materials Cloud three-dimensional crystals database, as copied in the data set Massive Atomic Diversity"}, "ground_state": {"method": "r²SCAN", "program": "dft", "energy_above_hull_meV_per_atom": 0, "magnetic_order": "none"}, "run_times": {"this_property": ["r²SCAN relaxation in a fixed cell for the elastic constants, 2 runs (10 atoms, 5×5×5 k-mesh, 5 steps): 37 to 40 s each on 4 vCPUs (AMD EPYC)."]}}